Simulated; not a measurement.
{"formula": "BaMg3Pt2", "space_group": "C2/m", "property": "Bader charges", "method": {"name": "r²SCAN, with Bader's analysis of the density", "program": "our DFT code", "known_error": "In our tests on over 100 crystals, our DFT code's and VASP's mean charges of an element differed by 0.01 e in the median, and by about 0.3 e at most, in perchlorates, where our DFT code's match a calculation with all the electrons."}, "notes": ["Sites are numbered by element in the order of the structure's list, and are given only where an element's atoms differ by 0.05 e or more.", "A Bader charge is not an oxidation state: in a salt it's usually smaller, and in an alloy it also counts how the atoms share the space.", "Our own script averages the atoms' charges, and gives any maximum of the density on a bond between two like atoms of a non-metal or metalloid to those atoms.", "Electrons between the atoms, as in an electride, count as an atom's unless the density has a maximum there.", "The values leave out spin–orbit coupling."], "structure": {"cell": {"a": 17.83, "b": 4.338, "c": 10.979, "beta": 105.61}, "sites": [["Ba", "2a", 0, 0, 0], ["Ba", "4i", 0.1558, 0, 0.711], ["Mg", "2d", 0, 0.5, 0.5], ["Mg", "4i", 0.0506, 0, 0.3422], ["Mg", "4i", 0.2185, 0, 0.4028], ["Mg", "4i", 0.321, 0, 0.0248], ["Mg", "4i", 0.3692, 0, 0.7842], ["Pt", "4i", 0.1958, 0, 0.1384], ["Pt", "4i", 0.3638, 0, 0.5473], ["Pt", "4i", 0.4733, 0, 0.2245]], "relaxed_in": "r²SCAN", "starting_structure": "a calculated one from the Alexandria database"}, "values": {"mean_charges_e": {"Ba": 1.22, "Mg": 1.45, "Pt": -2.79}, "charges_of_unlike_sites_e": {"Mg1": 1.39, "Mg2": 1.44, "Mg3": 1.51, "Mg4": 1.43, "Mg5": 1.46, "Pt1": -2.89, "Pt2": -3.12, "Pt3": -2.36}, "mean_basin_volumes_Å3": {"Ba": 27.1, "Mg": 7.7, "Pt": 43.2}}, "ground_state": {"method": "r²SCAN", "program": "our DFT code", "energy_above_hull_meV_per_atom": 28, "magnetic_order": "none"}, "run_times": {"this_property": ["Our DFT code, r²SCAN single point with Bader charges (18 atoms, 240 k-points): 26 s on 16 vCPUs (AMD EPYC)."]}}